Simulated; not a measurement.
{"formula": "CaCu", "space_group": "P6_3/mmc", "property": "orbital make-up of the electronic states", "method": {"name": "r²SCAN+rVV10, with Löwdin's projections of the states", "program": "our DFT code", "known_error": "In our tests on 61 crystals, our DFT code and VASP agreed within 0.05 eV on a centre and 1 point on a share nine times in ten, but another choice of orbitals often changes a share by 10 to 60% of itself, and typically moves a centre by 0.1 eV, or by 0.3 for an early metal's d and 0.7 for a metal's p."}, "notes": ["Our DFT code projects the states on free atoms' orbitals, made orthogonal by Löwdin's method, and our own script averages over energy, so counts and shares are approximate.", "A shell's centre is the mean energy of the middle 80% of its filled states, over all its element's atoms, and its marks are the means around their 10% and 90% points. Its count includes its share of the bonds, so a formally empty shell has one too.", "Energies are from the Fermi level, and states are counted down to −12 eV. A shell may have gaps between its marks, so its centre is a mean and needn't be a level. Weight in a distant band can pull a mark far out, and the centre too.", "Densities of states are of both spins, and are converged to about 5%, except beside narrow peaks and in dips. Those at the Fermi level are averaged over about 0.1 eV, so beside a steep edge they take in its tail.", "The empty d shell of Ca is projected on for the shares, and not for the counts.", "The d shell of Ca is wide enough to take in part of the neighbours' states, so its weight at the Fermi level can be too high."], "caution": "Some of these results are doubtful; see the notes after them.", "values": {"filled_shells": {"Cu 3d": {"electrons_per_atom": 9.9, "centre_eV": -3.2, "lower_mark_eV": -3.9, "upper_mark_eV": -2.3}}, "states_at_the_fermi_level_per_eV_per_atom": 0.5, "mean_states_per_eV_per_atom_in_ranges_from_the_fermi_level": {"−1.5 to 0 eV": 0.45, "−0.3 to 0 eV": 0.45, "0 to 0.3 eV": 0.64, "0 to 1.5 eV": 0.79}, "shares_at_the_fermi_level_percent": {"Ca 3d": 42, "Cu 3d": 6, "the rest": 52}, "states_at_the_fermi_level_per_eV_per_atom_of_its_element": {"Ca 3d": 0.43, "Cu 3d": 0.06}}, "structure": {"cell": {"a": 4.133, "c": 14.166}, "sites": [["Ca", "4f", "1/3", "2/3", 0.6192], ["Cu", "2b", 0, 0, 0.25], ["Cu", "2c", "1/3", "2/3", 0.25]], "relaxed_in": "r²SCAN+rVV10", "starting_structure": "a calculated one from the Alexandria database"}, "ground_state": {"method": "r²SCAN+rVV10", "program": "our DFT code", "energy_above_hull_meV_per_atom": 13, "magnetic_order": "none"}, "notes_on_the_results": {"notes": ["Within 1.5 eV of the Fermi level the density of states, per eV and atom and averaged over about 0.1 eV, is highest (1.14) at +1.20 eV. Within 1.5 eV of the Fermi level it is lowest (0.33) at −1.15 eV.", "The rest of the states lies in shells that aren't named, such as most elements' outer s, or in no orbital, as between the atoms. At the Fermi level it is so large that the named shells are a poor description. Most metals' empty p shells aren't projected on, so their neighbours' counts and shares take in part of that weight.", "The remaining notes are on the crystal's structure and ground state.", "The crystal lies 13 meV per atom above another structure of this formula, one from the Materials Project in space group Pnma."]}, "run_times": {"this_property": ["Our DFT code, r²SCAN+rVV10 single point with density of states, 2 runs (8 atoms, 300 k-points, 1,620-point k-mesh for the density of states): 12 to 15 s each on 16 vCPUs (Intel Xeon).", "Of these, the runs added for the analysis of the shells (methods run: r²SCAN+rVV10) used 3.2 vCPU-minutes.", "Of these, the runs added for the analysis of the Fermi level (methods run: r²SCAN+rVV10) used 4.0 vCPU-minutes.", "A calculation may also rest on runs that weren't added for it."]}}